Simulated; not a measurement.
{"formula": "Sc3Au2In3", "space_group": "P-62m", "property": "Bader charges", "method": {"name": "r²SCAN, with Bader's analysis of the density", "program": "our DFT code", "known_error": "In our tests on over 100 crystals, our DFT code's and VASP's mean charges of an element differed by 0.01 e in the median, and by about 0.3 e at most, in perchlorates, where our DFT code's match a calculation with all the electrons."}, "notes": ["A Bader charge is not an oxidation state: in a salt it's usually smaller, and in an alloy it also counts how the atoms share the space.", "Our own script averages the atoms' charges, and gives any maximum of the density on a bond between two like atoms of a non-metal or metalloid to those atoms.", "Electrons between the atoms, as in an electride, count as an atom's unless the density has a maximum there.", "The values leave out spin–orbit coupling."], "values": {"mean_charges_e": {"Sc": 1.57, "Au": -1.7, "In": -0.44}, "mean_basin_volumes_Å3": {"Sc": 11.7, "Au": 27.4, "In": 26.3}}, "structure": {"cell": {"a": 7.557, "c": 3.411}, "sites": [["Sc", "3f", 0.4125, 0, 0], ["Au", "2d", "1/3", "2/3", 0.5], ["In", "3g", 0.7666, 0, 0.5]], "relaxed_in": "r²SCAN", "starting_structure": "a calculated one from the Open Quantum Materials Database"}, "ground_state": {"method": "r²SCAN", "program": "our DFT code", "energy_above_hull_meV_per_atom": 0, "magnetic_order": "none"}, "run_times": {"this_property": ["Our DFT code, r²SCAN single point with Bader charges (8 atoms, 735 k-points): 28 s on 4 vCPUs (AMD EPYC)."]}}